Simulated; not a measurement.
{"formula": "FrPmSe2", "space_group": "R-3m", "property": "band gap", "method": {"name": "HSE06, without phonons or spin–orbit coupling, but for the values that name the coupling", "program": "our DFT code", "known_error": "In our tests on six semiconductors with 4f electrons in the core, HSE06's gap was narrower than the measured one, mostly an edge of absorption, by 0.35 eV on average and by up to 0.6."}, "notes": ["Real 4f levels can lie within the gap, and absorb light below it.", "Coordinates of k are in the reciprocal axes of the conventional cell.", "The remaining notes are on the crystal's structure and ground state.", "Nearly all the compounds of Fr from which the hull is built are copies of like elements' compounds, so a missing competing phase is likelier than usual.", "Pm is calculated as trivalent, with its 4f electrons held in the core, so their moment and levels are left out. Its PAW file is pslibrary's, regenerated with an added f projector that was set by agreement with VASP.", "The ground state's values with spin–orbit coupling are our DFT code's without it, plus the changes that VASP finds in r²SCAN, since our DFT code can't add it with our PAW files that hold 4f electrons in the core."], "caution": "The crystal's structure or ground state is in some doubt; see the notes after the results.", "structure": {"cell": {"a": 4.328, "c": 25.507}, "sites": [["Fr", "3a", 0, 0, 0], ["Pm", "3b", 0, 0, 0.5], ["Se", "6c", 0, 0, 0.229]], "relaxed_in": "r²SCAN+rVV10", "starting_structure": "a guess, made by putting other elements into another crystal's structure, with its cell estimated from like compounds, by learned potentials and a fit to DFT's volumes"}, "values": {"band_gap_eV": 2.55, "gap_type": "indirect", "valence_top_at": "Γ", "conduction_bottom_at": "zone-boundary point k = (0, 0.5, 1)", "least_direct_gap_eV": 3.11, "least_direct_gap_at": "zone-boundary point k = (0, 0.5, 1)", "band_gap_with_spin_orbit_eV": 2.39, "least_direct_gap_with_spin_orbit_eV": 2.92}, "ground_state": {"method": "r²SCAN+rVV10", "program": "our DFT code", "energy_above_hull_meV_per_atom": 0, "band_gap_eV": 2.07, "band_gap_with_spin_orbit_eV": 1.91, "magnetic_order_without_4f_moments": "none"}, "notes_on_the_results": {"notes": ["The gap with spin–orbit coupling is HSE06's, less the 0.16 eV that the coupling takes from the gap in VASP's r²SCAN on this structure. That is only an estimate, and may be too wide, since VASP's band edges weren't searched for. The least direct gap with it is estimated in the same way. The coupling can't be added in our DFT code, since our PAW files with 4f electrons in the core are only scalar-relativistic.", "The remaining notes are on the crystal's structure and ground state.", "The ground state's band edges weren't searched for again with spin–orbit coupling, so its gap with that may be too wide."]}, "run_times": {"this_property": ["Our DFT code, HSE06 single point with band energies (4 atoms, 81 k-points, bands at 3 k-points): 1.8 min on 16 vCPUs (Intel Xeon)."]}}